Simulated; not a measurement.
{"formula": "Fe2O3", "space_group": "R-3c", "property": "the elastic constants, and the bulk, shear and Young's moduli", "method": {"name": "small strains, starting from the crystal as relaxed in LAK", "program": "VASP 6.6.1", "run_in": "LAK", "as_run": ["VASP strained the relaxed crystal, in LAK."], "in_general": "The cell is strained slightly along each independent direction, its atoms are relaxed, and the elastic constants are read from the stresses, in the ground state's own method and magnetic order. The moduli are Hill's means for a dense polycrystal at 0 K. They say how a perfect crystal gives at first, and nothing of when it yields or breaks. Our DFT code, VASP or ABINIT gives the forces and stresses, and our own scripts fit the constants to them. Outside our DFT code they also relax the atoms, and they correct VASP's stress for its cutoff."}, "notes": ["VASP strained the relaxed crystal, in LAK."], "caution": "Some of these results are doubtful; see the notes after them.", "values": {"bulk_modulus_in_GPa": null, "shear_modulus_in_GPa": null, "Young's_modulus_in_GPa": null}, "structure": {"cell": {"a": 5.056, "c": 13.909}, "sites": [["Fe", "12c", 0, 0, 0.1444], ["O", "18e", 0.3071, 0, 0.25]], "relaxed_in": "LAK", "starting_structure": "a measured one from the Crystallography Open Database"}, "notes_on_the_results": {"notes": ["Stiffness: no reliable result. A strained cell lies 0.5 meV per atom lower than it would if its stress were linear in the strain, so the stresses give no reliable elastic constants. That can happen where a strain lets an open shell's orbitals or spins settle into another state, or where the crystal is near an instability.", "A linear fit to the stresses all the same gives, in GPa, C₁₁ = 335, C₁₂ = 152, C₁₃ = 131, C₃₃ = 300, C₄₄ = 77.7, C₁₄ = 14.8 (atoms relaxed under strains of about 1%, x along a and y in the plane of a and b). Hill's mean of those gives a bulk modulus of 199 GPa and a shear modulus of 85.0 GPa. These numbers may be far off, and don't count as results."]}, "run_times": {"this_calculation": ["The learned potential PET-OMat, finite-difference Hessian to precondition DFT's relaxation, 5 runs (10 atoms): 10 s each on 4 vCPUs (AMD EPYC), summing to 50 s.", "VASP, LAK relaxation in a fixed cell for the elastic constants, 5 runs (10 atoms, 6×6×6 k-mesh, spin-polarised): from 5.7 min (2 steps) to 28 min (6 steps) on 16 vCPUs, summing to 91 min.", "Together these used 24 vCPU-hours."]}}